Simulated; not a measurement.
{"material": "amorphous Ge₀.₉Tb₀.₁O₁.₉₅ on GaN", "family": "amorphous insulators on GaN and silicon carbide", "design": {"channel": "GaN", "host": "Ge", "guest": "Tb", "share": 0.1, "nitrogen": 0}, "what": "one cell of amorphous Ge₀.₉Tb₀.₁O₁.₉₅", "formula": "Tb4Ge34O74", "method": "Quenched from the melt with the learned potential PET-MAD, which also gave the vibrations, and relaxed with its cell in r²SCAN (our DFT code). The gap with vibrations is from one snapshot, so its difference from the gap at rest is noisy. A gap is at Γ. It passes over one filled level for every 20 anions, and up to as many empty ones that are spread over fewer than ten atoms. The optical permittivity is from r²SCAN in VASP.", "check_against_measurements": {"summary": "Barriers for holes were compared with 18 photoemission values from three groups, mostly of simple oxides on GaN. A change of insulator within one group's values was 0.63 eV off, against 1.03 eV for predicting no change, but among the metal oxides alone it was hardly better than predicting no change. Barriers for electrons failed the same check (1.6 eV off, no better than no change), and oxynitrides, the interface's own dipole and the other properties are unchecked.", "properties": {"barrier for holes": {"bar": "missed, with an error in a change of 0.63 eV, where 0.5 was allowed and predicting no change gives 1.03", "least_change_taken_as_resolved": "0.65 eV"}}, "failed": {"barrier for electrons": "an error in a change of 1.63 eV, against a bar of 0.50 and 1.60 for predicting no change"}}, "known_limit": "Against 12 measured cases on GaN and SiC, ten of this method's conduction edges were within about 0.8 eV, as often high as low. MgO's was about 3 eV too low, and that of an oxide of Al and Ti 1.5 eV too high. So a change in the barrier for electrons between insulators was no better than predicting none. Where our DFT code holds a lanthanide's 4f shell in the core, it uses pslibrary's PAW files with an added f projector. That projector was set by agreement with VASP, so a repeat in VASP isn't wholly independent.", "caveats": ["The learned potential treated Tb as Y. DFT has Tb with its 4f shell in the core, so the edges leave out any 4f levels.", "By our own rule, a cell is partly crystallised if its cations' strongest Bragg peak is over half a perfect crystal's. Glassy ones have 0.15 to 0.4 of it, and some lie between.", "The hybrid's gaps of these glasses can miss those of real films by about 2 eV either way. Silica's is 9.9 eV against a measured 8.9 (Afanas'ev and Stesmans, 2000), and MgO's barriers on GaN are 2.3 eV for holes and 0.1 for electrons, against a measured 1.2 and 2.8 (Supardan and colleagues, 2019)."], "quench_ps": 14.7, "partly_crystallised": false, "density_g_cm3": 3.887, "optical_permittivity_zz": 2.608, "gap_ev": {"r2scan": 3.615, "hse06": 4.768, "dielectric_dependent_pbe0": 6.898, "dielectric_dependent_pbe0_with_vibrations": 6.555}, "cations": {"Ge": {"anions_around": 4.118, "median_bond_angstrom": 1.753}, "Tb": {"anions_around": 6.5, "median_bond_angstrom": 2.348}}, "largest_force_left_ev_angstrom": 0.046, "structure_from_learned_potential": {"lattice_angstrom": [[12.255, 0.0, 0.0], [0.0, 12.255, 0.0], [0.0, 0.0, 12.255]], "sites_fractional": [["O", 0.7937, 0.4452, 0.2656], ["Ge", 0.2262, 0.974, 0.4236], ["Ge", 0.4838, 0.4579, 0.3362], ["Ge", 0.9353, 0.6811, 0.5089], ["Ge", 0.3972, 0.1663, 0.8206], ["O", 0.1547, 0.0772, 0.3434], ["O", 0.2813, 0.0767, 0.5077], ["O", 0.2425, 0.9266, 0.9302], ["Ge", 0.1464, 0.2351, 0.8791], ["O", 0.4314, 0.8089, 0.8447], ["O", 0.9943, 0.4292, 0.38], ["O", 0.1748, 0.8821, 0.3131], ["Ge", 0.2355, 0.4902, 0.275], ["O", 0.4846, 0.1698, 0.4769], ["O", 0.4978, 0.2635, 0.8478], ["O", 0.7057, 0.8669, 0.945], ["O", 0.3458, 0.8777, 0.4211], ["O", 0.8838, 0.5399, 0.8364], ["O", 0.0875, 0.1031, 0.1497], ["Ge", 0.1796, 0.4442, 0.7108], ["Ge", 0.468, 0.8028, 0.1473], ["Ge", 0.6076, 0.5536, 0.7395], ["Ge", 0.8692, 0.5256, 0.9783], ["Ge", 0.4814, 0.8853, 0.4704], ["O", 0.9611, 0.9583, 0.2539], ["O", 0.2122, 0.4828, 0.0221], ["Tb", 0.0659, 0.2385, 0.2744], ["O", 0.1639, 0.5538, 0.8025], ["O", 0.2808, 0.1916, 0.8982], ["Ge", 0.2205, 0.8336, 0.0372], ["O", 0.3119, 0.4365, 0.6588], ["Ge", 0.7837, 0.9069, 0.831], ["O", 0.437, 0.0331, 0.8538], ["O", 0.7831, 0.6336, 0.0222], ["O", 0.3686, 0.5935, 0.9026], ["O", 0.3319, 0.8361, 0.1237], ["Tb", 0.8604, 0.7993, 0.2733], ["O", 0.3813, 0.173, 0.6801], ["Tb", 0.987, 0.0084, 0.0197], ["O", 0.5027, 0.5591, 0.6468], ["Ge", 0.228, 0.5858, 0.9277], ["O", 0.4616, 0.7368, 0.2728], ["Ge", 0.8634, 0.071, 0.2308], ["Ge", 0.3489, 0.9223, 0.8349], ["O", 0.7984, 0.4119, 0.0239], ["O", 0.5936, 0.313, 0.6222], ["O", 0.1545, 0.8919, 0.5246], ["O", 0.7246, 0.6149, 0.6818], ["Ge", 0.6086, 0.996, 0.2542], ["Ge", 0.8289, 0.3605, 0.1551], ["O", 0.5876, 0.6414, 0.8502], ["O", 0.0809, 0.4511, 0.6072], ["O", 0.1128, 0.8963, 0.1055], ["O", 0.7354, 0.2551, 0.1726], ["O", 0.6934, 0.7534, 0.2915], ["Ge", 0.6114, 0.2194, 0.5161], ["O", 0.092, 0.2949, 0.9942], ["O", 0.5416, 0.7567, 0.4798], ["O", 0.2088, 0.4337, 0.409], ["O", 0.5335, 0.3556, 0.2507], ["O", 0.0735, 0.6323, 0.4752], ["O", 0.4768, 0.9666, 0.5886], ["O", 0.3235, 0.62, 0.5065], ["O", 0.9263, 0.6358, 0.2626], ["O", 0.5151, 0.7157, 0.0455], ["O", 0.4443, 0.4203, 0.4685], ["O", 0.5514, 0.9186, 0.1488], ["Ge", 0.1562, 0.9503, 0.6558], ["Ge", 0.609, 0.2969, 0.7637], ["Ge", 0.4071, 0.0915, 0.5677], ["O", 0.8956, 0.1132, 0.6772], ["O", 0.0446, 0.9105, 0.7394], ["O", 0.8508, 0.5707, 0.4692], ["O", 0.9707, 0.3413, 0.1554], ["O", 0.1151, 0.0878, 0.6665], ["O", 0.7517, 0.9838, 0.2667], ["Ge", 0.7553, 0.0992, 0.6877], ["Ge", 0.4711, 0.6908, 0.9124], ["Ge", 0.3924, 0.5132, 0.5666], ["Tb", 0.2267, 0.7256, 0.4059], ["O", 0.1796, 0.7114, 0.9775], ["O", 0.7053, 0.1925, 0.7847], ["O", 0.6769, 0.2698, 0.402], ["O", 0.5596, 0.9613, 0.3809], ["O", 0.9099, 0.1747, 0.3124], ["O", 0.8428, 0.7659, 0.8368], ["O", 0.7179, 0.9615, 0.7207], ["O", 0.9122, 0.8003, 0.4442], ["O", 0.1394, 0.32, 0.7671], ["O", 0.1613, 0.3896, 0.1995], ["Ge", 0.5796, 0.7007, 0.3503], ["Ge", 0.1047, 0.9842, 0.2339], ["Ge", 0.9999, 0.0516, 0.7543], ["Ge", 0.0909, 0.4867, 0.471], ["O", 0.5825, 0.559, 0.3556], ["O", 0.8908, 0.8355, 0.0771], ["O", 0.6948, 0.1129, 0.5618], ["O", 0.0541, 0.1213, 0.8748], ["O", 0.9413, 0.6826, 0.6525], ["O", 0.287, 0.9225, 0.7066], ["Ge", 0.6292, 0.254, 0.2677], ["Ge", 0.8461, 0.6444, 0.7481], ["O", 0.8584, 0.0888, 0.0922], ["O", 0.5678, 0.1302, 0.2337], ["Ge", 0.0895, 0.416, 0.0705], ["O", 0.893, 0.9919, 0.8616], ["Ge", 0.8878, 0.5244, 0.3368], ["Ge", 0.8026, 0.7693, 0.9935], ["O", 0.1906, 0.6216, 0.2714], ["O", 0.6452, 0.4292, 0.8009], ["O", 0.3747, 0.4946, 0.2527], ["O", 0.0016, 0.5248, 0.0303]]}, "structure_after_r2scan": {"lattice_angstrom": [[12.305, -0.073, 0.011], [-0.073, 12.051, -0.13], [0.011, -0.13, 12.359]], "sites_fractional": [["O", 0.7906, 0.4407, 0.2631], ["Ge", 0.2272, 0.9795, 0.4242], ["Ge", 0.4815, 0.4542, 0.3364], ["Ge", 0.9353, 0.68, 0.5086], ["Ge", 0.3974, 0.1722, 0.8227], ["O", 0.1498, 0.0813, 0.3504], ["O", 0.2822, 0.0835, 0.5102], ["O", 0.2357, 0.9348, 0.936], ["Ge", 0.1463, 0.2371, 0.8765], ["O", 0.4169, 0.8084, 0.8582], ["O", 0.9916, 0.4234, 0.3794], ["O", 0.1801, 0.8852, 0.3123], ["Ge", 0.2352, 0.4896, 0.272], ["O", 0.4881, 0.1721, 0.48], ["O", 0.5033, 0.2653, 0.8506], ["O", 0.707, 0.8706, 0.9472], ["O", 0.3499, 0.8852, 0.4196], ["O", 0.881, 0.5374, 0.8335], ["O", 0.0911, 0.1048, 0.1546], ["Ge", 0.179, 0.4405, 0.7059], ["Ge", 0.4669, 0.7989, 0.1491], ["Ge", 0.6049, 0.5593, 0.7374], ["Ge", 0.866, 0.5229, 0.9745], ["Ge", 0.4833, 0.8899, 0.4729], ["O", 0.963, 0.9577, 0.257], ["O", 0.2072, 0.4813, 0.0161], ["Tb", 0.066, 0.2454, 0.2819], ["O", 0.1671, 0.5539, 0.7969], ["O", 0.2824, 0.2056, 0.8983], ["Ge", 0.2223, 0.8355, 0.0387], ["O", 0.3104, 0.4303, 0.6544], ["Ge", 0.7817, 0.9106, 0.8325], ["O", 0.4307, 0.036, 0.8537], ["O", 0.7797, 0.6327, 0.0173], ["O", 0.3715, 0.5834, 0.9012], ["O", 0.3347, 0.8403, 0.1223], ["Tb", 0.8615, 0.7959, 0.273], ["O", 0.3813, 0.1799, 0.6836], ["Tb", 0.9959, 0.0078, 0.0185], ["O", 0.4997, 0.5601, 0.6465], ["Ge", 0.2303, 0.5826, 0.9228], ["O", 0.4596, 0.7328, 0.2728], ["Ge", 0.8665, 0.0699, 0.2295], ["Ge", 0.3399, 0.9243, 0.8391], ["O", 0.7967, 0.4066, 0.021], ["O", 0.5957, 0.3177, 0.6257], ["O", 0.1589, 0.8907, 0.5224], ["O", 0.7235, 0.6163, 0.6793], ["Ge", 0.6127, 0.9919, 0.2601], ["Ge", 0.8275, 0.3562, 0.1507], ["O", 0.5846, 0.6555, 0.8431], ["O", 0.0817, 0.4454, 0.6022], ["O", 0.1136, 0.8925, 0.1098], ["O", 0.7343, 0.2487, 0.1714], ["O", 0.6919, 0.7529, 0.2932], ["Ge", 0.6154, 0.2228, 0.5184], ["O", 0.0842, 0.2934, 0.9897], ["O", 0.5369, 0.757, 0.48], ["O", 0.2038, 0.4279, 0.4015], ["O", 0.5357, 0.3522, 0.2517], ["O", 0.0734, 0.6309, 0.4744], ["O", 0.4752, 0.9714, 0.5922], ["O", 0.3214, 0.616, 0.5073], ["O", 0.928, 0.6298, 0.2615], ["O", 0.513, 0.7099, 0.0467], ["O", 0.4413, 0.4151, 0.4666], ["O", 0.5533, 0.9147, 0.1546], ["Ge", 0.1557, 0.9461, 0.6553], ["Ge", 0.6117, 0.3022, 0.7659], ["Ge", 0.4075, 0.098, 0.5705], ["O", 0.8986, 0.1139, 0.6779], ["O", 0.0413, 0.9051, 0.7333], ["O", 0.8499, 0.5676, 0.467], ["O", 0.969, 0.3428, 0.1544], ["O", 0.1164, 0.0854, 0.6671], ["O", 0.7552, 0.981, 0.2648], ["Ge", 0.7585, 0.1039, 0.6887], ["Ge", 0.468, 0.6893, 0.914], ["Ge", 0.3913, 0.5097, 0.5658], ["Tb", 0.2304, 0.7278, 0.4101], ["O", 0.1866, 0.7127, 0.9709], ["O", 0.7123, 0.2022, 0.7847], ["O", 0.68, 0.2743, 0.4051], ["O", 0.5727, 0.9594, 0.3893], ["O", 0.9079, 0.1789, 0.3108], ["O", 0.8398, 0.7666, 0.8348], ["O", 0.7161, 0.9665, 0.7247], ["O", 0.9138, 0.7997, 0.444], ["O", 0.1343, 0.3176, 0.7634], ["O", 0.1584, 0.3918, 0.1933], ["Ge", 0.5772, 0.701, 0.3511], ["Ge", 0.1056, 0.9852, 0.237], ["Ge", 1.0, 0.0488, 0.7531], ["Ge", 0.0901, 0.4835, 0.4685], ["O", 0.5796, 0.5575, 0.3589], ["O", 0.8942, 0.8347, 0.0733], ["O", 0.6993, 0.1169, 0.5633], ["O", 0.0599, 0.1167, 0.8724], ["O", 0.9411, 0.6787, 0.6511], ["O", 0.2827, 0.9145, 0.7101], ["Ge", 0.6333, 0.2537, 0.2714], ["Ge", 0.8453, 0.6424, 0.746], ["O", 0.8653, 0.0864, 0.0922], ["O", 0.5694, 0.1268, 0.2431], ["Ge", 0.0844, 0.4166, 0.0676], ["O", 0.8954, 0.9928, 0.8609], ["Ge", 0.8865, 0.5191, 0.3355], ["Ge", 0.803, 0.7704, 0.9899], ["O", 0.1954, 0.6241, 0.2717], ["O", 0.6425, 0.4385, 0.8046], ["O", 0.3738, 0.4853, 0.2512], ["O", 0.9978, 0.5258, 0.0258]]}, "run_times": ["r²SCAN and HSE06 on the channel's crystal in our DFT code (4 atoms): 11 s on 16 vCPUs (Intel Xeon).", "melt, quench and vibrations of the glass with PET-MAD, 6 runs (112 atoms): 1,590 to 2,418 s each on 4 vCPUs (AMD EPYC, Intel Xeon).", "r²SCAN relaxation of the glass in our DFT code, 6 runs (112 atoms): 194 to 438 s each on 16 vCPUs (AMD EPYC, Intel Xeon).", "levels of the glass in our DFT code, once with HSE06 and twice with dielectric-dependent PBE0, 6 runs (112 atoms): 429 to 1,255 s each on 16 vCPUs (AMD EPYC, Intel Xeon).", "melt and quench of the insulator on the channel with PET-MAD, 10 runs (295 atoms): 761 to 1,491 s each on 16 vCPUs (AMD EPYC, Intel Xeon).", "r²SCAN relaxation of the stack in our DFT code, 10 runs (385 atoms): 508 to 1,031 s each on 16 vCPUs (AMD EPYC, Intel Xeon)."]}